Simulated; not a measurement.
{"formula": "RbKHgSe", "space_group": "F-43m", "property": "band gap", "method": {"name": "HSE06, without phonons or spin–orbit coupling, but for the values that name the coupling", "program": "dft", "known_error": "In our tests on 150 semiconductors to which it gave 1 to 4 eV, HSE06 missed the measured gap by 0.3 eV on average, and was up to about 1 eV too narrow in ionic ones."}, "notes": ["The change that spin–orbit coupling makes to the gap is from HSE06 made self-consistent with it.", "In our tests on 16 gaps under 4 eV, HSE06 with the coupling was 0.2 eV narrower than measured on average, and it can be 1 eV narrower in an ionic crystal."], "values": {"band_gap_eV": 2.65, "gap_type": "direct", "valence_top_at": "L", "conduction_bottom_at": "L", "least_direct_gap_eV": 2.65, "band_gap_with_spin_orbit_eV": 2.4, "least_direct_gap_with_spin_orbit_eV": 2.4}, "structure": {"cell": {"a": 8.015}, "sites": [["Rb", "4a", 0, 0, 0], ["K", "4b", 0.5, 0.5, 0.5], ["Hg", "4c", 0.25, 0.25, 0.25], ["Se", "4d", 0.75, 0.75, 0.75]], "relaxed_in": "r²SCAN+rVV10", "starting_structure": "a calculated one from the Alexandria database"}, "ground_state": {"method": "r²SCAN+rVV10", "program": "dft", "energy_above_hull_meV_per_atom": 63, "band_gap_eV": 2.34, "band_gap_with_spin_orbit_eV": 2.04, "magnetic_order": "none"}, "run_times": {"this_property": ["HSE06 single point with band energies, 2 runs (4 atoms, bands at 1 k-point): 7 s (4×4×4 k-mesh) and 11 s (3×3×3 k-mesh) on 16 vCPUs.", "HSE06+SOC single point with band energies (4 atoms, 3×3×3 k-mesh, bands at 1 k-point): 14 s on 16 vCPUs (Intel Xeon).", "Together these used 8.5 vCPU-minutes."]}}